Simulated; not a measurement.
{"formula": "CsVO3", "space_group": "Pbcm", "property": "elastic stiffness", "method": {"name": "r²SCAN, from the stresses under strains of about 1% with the atoms relaxed, at 0 K", "program": "dft", "known_error": "In our tests of r²SCAN on semiconductors and insulators without moments, the bulk modulus was typically 6% from the measured one (167 crystals), and the shear modulus 4%, mostly too high (57)."}, "notes": ["The constants are the independent ones, in Voigt's notation, with x along a and y in the plane of a and b.", "The first three moduli are a polycrystal's, as Hill's means of Reuss's and Voigt's bounds, and they give the sound speeds and the Debye temperature. The hydrostatic bulk modulus is a single crystal's, in the limit of zero pressure. The minimum conductivity is Cahill's estimate of what vibrations alone would carry in the same solid fully disordered, at high temperature, and isn't the crystal's.", "An elastically stable crystal can still have unstable vibrations.", "The remaining notes are on the crystal's structure and ground state.", "In a chromate or an alkali metal's vanadate, the gap in r²SCAN can be too wide, as four were by 15 to 23% in our tests."], "caution": "The crystal's structure or ground state is in some doubt; see the notes after the results.", "structure": {"cell": {"a": 5.458, "b": 12.305, "c": 5.783}, "sites": [["Cs", "4d", 0.0859, 0.0977, 0.25], ["V", "4d", 0.4494, 0.8279, 0.25], ["O", "4c", 0.4588, 0.25, 0], ["O", "4d", 0.1514, 0.8471, 0.25], ["O", "4d", 0.4102, 0.4451, 0.25]], "relaxed_in": "r²SCAN", "starting_structure": "a measured one from the Crystallography Open Database"}, "values": {"bulk_modulus_GPa": 24.5, "shear_modulus_GPa": 13.2, "young_modulus_GPa": 33.5, "poisson_ratio": 0.27, "elastically_stable": true, "elastic_constants_GPa": {"C11": 28.2, "C12": 15.0, "C13": 19.8, "C22": 32.2, "C23": 16.1, "C33": 79.4, "C44": 18.8, "C55": 10.9, "C66": 12.3}, "density_g_per_cm3": 3.96, "hydrostatic_bulk_modulus_GPa": 22.2, "bulk_modulus_bounds_GPa": [22.2, 26.8], "shear_modulus_bounds_GPa": [12.0, 14.3], "universal_anisotropy_index": 1.2, "bulk_over_shear_modulus": 1.86, "young_moduli_along_x_y_z_GPa": [19.1, 23.7, 64.2], "linear_compressibilities_along_x_y_z_per_TPa": [23.5, 18.6, 2.96], "longitudinal_sound_speed_km_per_s": 3.26, "transverse_sound_speed_km_per_s": 1.82, "mean_sound_speed_km_per_s": 2.03, "debye_temperature_K": 225, "minimum_lattice_thermal_conductivity_W_per_m_K": 0.53}, "measured": ["Measured: bulk modulus 62.9 GPa (single crystal, linear P-V fit, diamond-anvil single-crystal XRD)."], "ground_state": {"method": "r²SCAN", "program": "dft", "energy_above_hull_meV_per_atom": 0, "magnetic_order": "none"}, "notes_on_the_results": {"notes": ["The remaining notes are on the crystal's structure and ground state.", "Learned potentials relaxed some other structures of this formula and put them higher, and DFT didn't calculate them, so one may still be lower."]}, "run_times": {"this_property": ["r²SCAN relaxation in a fixed cell for the elastic constants, 7 runs (20 atoms, 48 k-points): from 15 s to 20 s (both of those: 5 steps) on 16 vCPUs (AMD EPYC), summing to 2.0 min."]}}